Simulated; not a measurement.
{"formula": "BaYAu2Sb2", "space_group": "P-3m1", "property": "relaxed structure and formation energy", "method": {"name": "r²SCAN+rVV10", "program": "our DFT code"}, "notes": ["A learned potential took the relaxation's first steps, and DFT finished it. No distortion of lower symmetry was looked for, except any that an order of spins or orbitals brings, so the crystal may be unstable against one.", "The values with spin–orbit coupling rest on a further run, with no atom moved. All the others leave it out. In our tests on six compounds, our DFT code and VASP differed by 0.01 eV per atom on average in the coupling's effect on the formation energy.", "The hull is built from a list of measured and predicted phases of these elements, in the same method. Most of those were relaxed by a learned potential and then loosely by DFT, which in a few left the potential's cell as it was.", "In our tests the cohesive energies of 22 transition metals missed by 0.4 eV per atom on average, and a compound carries its elements' errors in proportion.", "The states at the Fermi level are averaged over about 0.1 eV.", "Our list of phases has no other structure of this formula, so none was compared."], "structure": {"cell": {"a": 4.624, "c": 8.828}, "sites": [["Ba", "1a", 0, 0, 0], ["Y", "1b", 0, 0, 0.5], ["Au", "2d", "1/3", "2/3", 0.3167], ["Sb", "2d", "1/3", "2/3", 0.7398]], "relaxed_in": "r²SCAN+rVV10", "before_relaxation": {"source": "a calculated one from the Alexandria database", "space_group": "P-3m1", "cell": {"a": 4.735, "c": 8.705}, "sites": [["Ba", "1a", 0, 0, 0], ["Y", "1b", 0, 0, 0.5], ["Au", "2d", "1/3", "2/3", 0.3196], ["Sb", "2d", "1/3", "2/3", 0.7352]]}}, "values": {"formation_energy_eV_per_atom": -0.966, "energy_above_hull_meV_per_atom": 65, "cohesive_energy_eV_per_atom": 4.26, "band_gap_eV": 0.0, "states_at_fermi_level_per_eV_per_atom": 0.48, "unenhanced_sommerfeld_coefficient_mJ_per_K2_per_mol_of_atoms": 1.14, "density_g_per_cm3": 8.77, "volume_Å3_per_atom": 27.24, "magnetic_order": "none", "formation_energy_with_spin_orbit_eV_per_atom": -0.977, "band_gap_with_spin_orbit_eV": 0.0, "states_at_fermi_level_with_spin_orbit_per_eV_per_atom": 0.47, "dimensions_of_bonding": 3, "is_polar": false, "nearest_neighbours_Å": {"Au–Sb": 2.72, "Y–Au": 3.12, "Ba–Sb": 3.52}, "neighbours": {"Ba": "6 Sb at 3.52 Å and 6 Au at 3.87 Å", "Y": "6 Au at 3.12 Å and 6 Sb at 3.41 Å", "Au": "3 Sb at 2.72 Å, 3 Y at 3.12 Å and 3 Ba at 3.87 Å [1 more Sb at 3.73 Å]", "Sb": "3 Au at 2.72 Å, 3 Y at 3.41 Å and 3 Ba at 3.52 Å"}, "lowest_mixture_of_other_formulas": [{"formula": "BaAuSb", "space_group": "P6_3/mmc", "share_of_atoms": 0.5, "formation_energy_eV_per_atom": -1.061, "structure_is_from": "the Materials Project"}, {"formula": "Y3Au3Sb4", "space_group": "I-43d", "share_of_atoms": 0.278, "formation_energy_eV_per_atom": -0.939, "structure_is_from": "the Materials Project"}, {"formula": "YAu3", "space_group": "Pmmn", "share_of_atoms": 0.111, "formation_energy_eV_per_atom": -0.751, "structure_is_from": "the Materials Project"}, {"formula": "YSb", "space_group": "Fm-3m", "share_of_atoms": 0.111, "formation_energy_eV_per_atom": -1.405, "structure_is_from": "the Materials Project"}], "energy_above_that_mixture_meV_per_atom": 65}, "notes_on_the_results": {"notes": ["The formation energy is relative to bcc Ba, hcp Y (ferromagnetic in r²SCAN+rVV10, unlike the real metal; the moments lower that metal by about 40 meV per Y atom), fcc Au and rhombohedral Sb.", "No lower state came from starting with parallel or opposed spins."], "on_the_method": {"known_error": "On compounds with a large volume per atom in our tests, it missed measured formation enthalpies by 0.06 eV per atom and volumes by 1.7% on average. Its competing phases and elements may have used any of our builds. Put on one zero, their energies agreed within 0.13 meV per atom in nine of ten, but about one magnetic run in fifty ended in another state."}}, "run_times": {"relaxation_and_ground_state": ["The learned potential PET-MAD, first guess at the structure, which DFT may not use (6 atoms): 14 s on 4 vCPUs (AMD EPYC).", "Our DFT code, r²SCAN+rVV10 single point, 7 runs (6 atoms): from 7 s (243 k-points, light settings) to 12 s (648 k-points) on 4 vCPUs (AMD EPYC), summing to 64 s.", "Our DFT code, r²SCAN+rVV10 single point, 3 runs (12 atoms, 128 k-points, spin-polarised, light settings): 11 to 18 s each on 16 vCPUs (AMD EPYC), summing to 44 s.", "Our DFT code, r²SCAN+rVV10 relaxation (6 atoms, 288 k-points, 5 steps): 9 s on 16 vCPUs (AMD EPYC).", "Our DFT code, r²SCAN+rVV10 single point with band energies (6 atoms, 375 k-points, bands at 161 k-points): 10 s on 16 vCPUs (AMD EPYC).", "Our DFT code, r²SCAN+rVV10 single point with density of states (6 atoms, 196 k-points, 1,568-point k-mesh for the density of states): 7 s on 16 vCPUs (AMD EPYC).", "Our DFT code, r²SCAN+rVV10+SOC single point with density of states (6 atoms, 196 k-points, 1,568-point k-mesh for the density of states): 21 s on 16 vCPUs (AMD EPYC).", "Together these used 29 vCPU-minutes."]}}